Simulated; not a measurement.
{"formula": "SnPO4", "space_group": "C2/m", "property": "phonon spectrum", "method": {"name": "harmonic phonons by finite displacements in r²SCAN", "program": "Our DFT code for the forces and phonopy 4.13 for the interpolation, with our own scripts for the force constants and sums", "known_error": "In our tests of r²SCAN, 11 of 136 crystals with a measured structure had an imaginary mode, and in 7 crystals whose lowest mode was at 20i to 73i cm⁻¹, VASP's lay within 9 cm⁻¹ of it."}, "notes": ["The force constants are from frozen waves at 9 distinct wavevectors, on a superlattice that is at least 10 Å across.", "The LO–TO splitting is from Born charges and ε∞ found by perturbation theory in our DFT code with r²SCAN.", "The zone's boundary is listed only where a wave doubles the cell.", "The dispersion's lines are in the reciprocal axes of the conventional cell, and run from Γ up to the wave that doubles the primitive cell. A point with * is interpolated, which is least sure for the lowest branches, and can make a real mode imaginary. At ζ = 0 the longitudinal modes have their shift for that direction.", "A negative frequency is an imaginary one.", "Wavevectors q are in the reciprocal axes of the conventional cell.", "The values leave out spin–orbit coupling.", "The remaining notes are on the crystal's structure and ground state.", "The gap in r²SCAN is typically 20 to 30% too narrow, by our tests."], "caution": "Some of these results are doubtful; see the notes after them.", "structure": {"cell": {"a": 8.092, "b": 5.29, "c": 7.502, "beta": 91.69}, "sites": [["Sn", "2a", 0, 0, 0], ["Sn", "2c", 0, 0, 0.5], ["P", "4i", 0.362, 0, 0.2181], ["O", "4i", 0.2435, 0, 0.0554], ["O", "4i", 0.2872, 0, 0.3994], ["O", "8j", 0.0261, 0.2605, 0.7983]], "relaxed_in": "r²SCAN", "starting_structure": "a calculated one from the Open Quantum Materials Database"}, "values": {"has_imaginary_modes": true, "most_imaginary_frequency_cm-1": -78, "most_imaginary_at": "q = (1/2, 1/2, 0)", "highest_frequency_cm-1": 1196, "optical_frequencies_at_gamma_cm-1": [-54, 14, 91, 102, 116, 151, 151, 186, 207, 207, 250, 266, 274, 353, 360, 399, 409, 457, 474, 525, 532, 545, 545, 636, 653, 914, 934, 958, 958, 1028, 1043, 1108, 1185], "frequencies_at_zone_boundary_cm-1": {"q = (1/2, 1/2, 0)": [-78, 22, 35, 77, 108, 128, 130, 155, 183, 189, 200, 215, 239, 257, 277, 286, 309, 347, 398, 399, 462, 485, 523, 541, 560, 562, 635, 646, 935, 950, 965, 992, 1041, 1108, 1124, 1150], "q = (1/2, 1/2, 1/2)": [-61, 55, 65, 78, 111, 129, 144, 144, 170, 180, 193, 223, 228, 258, 272, 291, 297, 360, 387, 410, 469, 477, 522, 543, 545, 578, 632, 649, 934, 950, 983, 984, 1046, 1065, 1145, 1148], "q = (1, 0, 0)": [-46, 7, 43, 75, 92, 112, 136, 150, 172, 172, 173, 224, 244, 245, 252, 292, 307, 340, 411, 419, 442, 482, 533, 542, 548, 554, 639, 657, 920, 939, 978, 983, 1050, 1119, 1130, 1136], "q = (0, 0, 1/2)": [-29, -28, 49, 60, 74, 95, 113, 121, 146, 183, 190, 199, 203, 258, 268, 283, 340, 393, 400, 426, 463, 467, 528, 531, 541, 552, 649, 671, 911, 938, 953, 963, 1025, 1049, 1171, 1196], "q = (1, 0, 1/2)": [-28, -26, 76, 83, 106, 117, 122, 136, 170, 171, 189, 214, 234, 248, 264, 287, 299, 348, 389, 431, 447, 489, 531, 535, 550, 560, 622, 669, 916, 944, 978, 983, 1058, 1107, 1127, 1135]}, "dispersion_cm-1": {"(ζ, 0, 0)": {"ζ = 0": [0, 0, 0, 14, 74, 92, 102, 116, 151, 174, 186, 207, 207, 266, 274, 283, 358, 360, 409, 417, 457, 474, 532, 543, 545, 545, 639, 653, 914, 934, 958, 979, 1028, 1108, 1137, 1185], "ζ = 1/2*": [-20, 8, 63, 64, 100, 103, 104, 130, 141, 183, 191, 216, 216, 247, 278, 287, 324, 348, 403, 434, 449, 479, 530, 542, 546, 551, 633, 658, 917, 937, 975, 979, 1034, 1114, 1129, 1161], "ζ = 1": [-46, 7, 43, 75, 92, 112, 136, 150, 172, 172, 173, 224, 244, 245, 252, 292, 307, 340, 411, 419, 442, 482, 533, 542, 548, 554, 639, 657, 920, 939, 978, 983, 1050, 1119, 1130, 1136]}, "(0, ζ, 0)": {"ζ = 0": [-54, 0, 0, 0, 57, 91, 103, 116, 151, 151, 207, 207, 212, 250, 274, 328, 353, 360, 399, 409, 459, 474, 525, 532, 545, 558, 636, 653, 914, 958, 958, 1028, 1043, 1078, 1108, 1185], "ζ = 1/2*": [-73, 36, 49, 87, 105, 127, 142, 152, 162, 188, 191, 215, 226, 259, 278, 287, 327, 335, 396, 406, 460, 485, 522, 545, 557, 565, 635, 645, 943, 945, 964, 1004, 1039, 1104, 1118, 1156], "ζ = 7/12*": [-75, 33, 43, 89, 109, 126, 146, 159, 173, 184, 191, 208, 229, 262, 277, 283, 324, 334, 396, 405, 457, 487, 524, 544, 557, 566, 634, 648, 942, 943, 968, 999, 1040, 1108, 1121, 1149], "ζ = 1": [-46, 7, 43, 75, 92, 112, 136, 150, 172, 172, 173, 224, 244, 245, 252, 292, 307, 340, 411, 419, 442, 482, 533, 542, 548, 554, 639, 657, 920, 939, 978, 983, 1050, 1119, 1130, 1136]}, "(0, 0, ζ)": {"ζ = 0": [-33, 0, 0, 0, 14, 102, 116, 150, 151, 179, 186, 207, 207, 265, 266, 274, 360, 379, 409, 417, 457, 474, 527, 532, 545, 545, 653, 667, 914, 934, 958, 958, 1028, 1044, 1184, 1185], "ζ = 1/4*": [-30, -17, 29, 38, 60, 89, 119, 131, 153, 183, 191, 197, 207, 263, 265, 278, 349, 386, 405, 422, 459, 472, 527, 532, 542, 549, 651, 669, 913, 936, 955, 961, 1027, 1046, 1176, 1193], "ζ = 1/2": [-29, -28, 49, 60, 74, 95, 113, 121, 146, 183, 190, 199, 203, 258, 268, 283, 340, 393, 400, 426, 463, 467, 528, 531, 541, 552, 649, 671, 911, 938, 953, 963, 1025, 1049, 1171, 1196]}}, "density_of_states": {"bin_width_cm-1": 100, "percent_of_modes": [10, 17, 14, 7, 9, 11, 6, 0, 0, 11, 5, 6], "percent_imaginary": 2.9}, "mean_frequency_cm-1": null, "zero_point_energy_meV_per_atom": null, "vibrational_entropy_J_per_K_mol_atoms": null, "isochoric_heat_capacity_J_per_K_mol_atoms": null}, "ground_state": {"method": "r²SCAN", "program": "our DFT code", "energy_above_hull_meV_per_atom": 47, "magnetic_order": "none"}, "notes_on_the_results": {"notes": ["There are imaginary modes at 9 of the 9 wavevectors that were calculated. The lowest calculated mode is 78i cm⁻¹ at q = (1/2, 1/2, 0). It has 71% of its kinetic energy on Sn and 25% on O. Sn moves furthest. So the crystal would distort at 0 K, unless zero-point motion prevents it. Heat can make such a structure stable, which harmonic phonons can't show.", "The optical frequencies at Γ are without the shift of the longitudinal modes, which takes none above the highest.", "The sums over the modes don't count as values, since they need every mode to be real. With every imaginary mode, which is 2.9% of all, taken as a real one of the same size, the sums over the zone give a mean frequency of 462 cm⁻¹, a zero-point energy of 85.9 meV per atom, and at 298 K an entropy of 20.0 and a heat capacity of 16.8 J/(K·mol of atoms). The lowest gap in the spectrum runs from 489 to 519 cm⁻¹.", "The remaining notes are on the crystal's structure and ground state.", "The crystal lies 47 meV per atom above another structure of this formula, one built by analogy with a form of PbSnP₂O₈, in space group P2_1/c."]}, "run_times": {"this_property": ["Our DFT code, r²SCAN single point, 27 runs (12 atoms, 96 k-points): 7 to 29 s each on 4 vCPUs, summing to 7.3 min.", "Our DFT code, r²SCAN single point, 115 runs: from 5 s (24 atoms, 48 k-points) to 35 s (48 atoms, 24 k-points) on 16 vCPUs, summing to 23 min.", "Our DFT code, r²SCAN DFPT permittivity and Born charges with their ground state (12 atoms, 63 k-points, further k-points of its own for the field's response): 7 s on 16 vCPUs (AMD EPYC).", "phonopy, phonon spectrum and thermal properties from given force constants (12 atoms): 9 s on 4 vCPUs (Intel Xeon).", "phonopy, phonon density of states from given force constants (12 atoms): 4 s on 4 vCPUs (Intel Xeon).", "phonopy, phonon dispersion from given force constants (12 atoms): 2 s on 4 vCPUs (Intel Xeon).", "Together these used 6.6 vCPU-hours."]}}